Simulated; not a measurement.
{"formula": "Sr4SbSe2Cl", "space_group": "I4/mmm", "property": "relaxed structure and formation energy", "method": {"name": "r²SCAN+rVV10", "program": "dft"}, "notes": ["A learned potential took the relaxation's first steps, and DFT finished it. No distortion of lower symmetry was looked for, except any that an order of spins or orbitals brings, so the crystal may be unstable against one.", "The values with spin–orbit coupling rest on a further run, with no atom moved. All the others leave it out.", "The hull is built from a list of measured and predicted phases of these elements, in the same method. Most of those were relaxed by a learned potential and then loosely by DFT, which in a few left the potential's cell as it was.", "A label such as Sr1 counts that element's sites, in the structure's order.", "Our list of phases has no other structure of this formula, so none was compared.", "The gap in r²SCAN+rVV10 is typically 20 to 30% too narrow, by our tests.", "With spin–orbit coupling a gap in r²SCAN+rVV10 is usually too narrow, so it needn't be nearer the real one than the gap without."], "structure": {"cell": {"a": 6.347, "c": 12.712}, "sites": [["Sr", "4c", 0, 0.5, 0], ["Sr", "4e", 0, 0, 0.2496], ["Sb", "2a", 0, 0, 0], ["Se", "4d", 0, 0.5, 0.25], ["Cl", "2b", 0, 0, 0.5]], "relaxed_in": "r²SCAN+rVV10", "before_relaxation": {"source": "a calculated one from the Alexandria database", "space_group": "I4/mmm", "cell": {"a": 6.411, "c": 12.871}, "sites": [["Sr", "4c", 0, 0.5, 0], ["Sr", "4e", 0, 0, 0.248], ["Sb", "2a", 0, 0, 0], ["Se", "4d", 0, 0.5, 0.25], ["Cl", "2b", 0, 0, 0.5]]}}, "values": {"formation_energy_eV_per_atom": -2.114, "energy_above_hull_meV_per_atom": 52, "cohesive_energy_eV_per_atom": 4.27, "band_gap_eV": 1.32, "gap_is_direct": false, "least_direct_gap_eV": 1.34, "density_g_per_cm3": 4.32, "volume_Å3_per_atom": 32.0, "magnetic_order": "none", "formation_energy_with_spin_orbit_eV_per_atom": -2.113, "band_gap_with_spin_orbit_eV": 1.19, "least_direct_gap_with_spin_orbit_eV": 1.21, "dimensions_of_bonding": 3, "is_polar": false, "nearest_neighbours_Å": {"Sr–Cl": 3.17, "Sr–Sb": 3.17, "Sr–Se": 3.17}, "neighbours": {"Sr1": "2 Sb at 3.17 Å, 2 Cl at 3.17 Å and 2 Se at 3.18 Å", "Sr2": "1 Sb at 3.17 Å, 4 Se at 3.17 Å and 1 Cl at 3.18 Å", "Sb": "6 Sr at 3.17 Å [octahedron]", "Se": "6 Sr (4 at 3.17 and 2 at 3.18 Å)", "Cl": "6 Sr (4 at 3.17 and 2 at 3.18 Å)"}, "lowest_mixture_of_other_formulas": [{"formula": "SrSe", "space_group": "Fm-3m", "share_of_atoms": 0.5, "formation_energy_eV_per_atom": -2.388, "structure_is_from": "the Materials Project"}, {"formula": "Sr5Sb3Cl", "space_group": "P6_3/mcm", "share_of_atoms": 0.375, "formation_energy_eV_per_atom": -1.613, "structure_is_from": "our own calculations"}, {"formula": "SrCl2", "space_group": "Pnma", "share_of_atoms": 0.125, "formation_energy_eV_per_atom": -2.932, "structure_is_by_analogy": true}], "energy_above_that_mixture_meV_per_atom": 52}, "notes_on_the_results": {"notes": ["Through its 2 Se and 2 Cl, Sr1 shares edges with 4 Sr, and corners with 12 Sr (Sr–Se/Cl–Sr 90 to 180°). Through its 4 Se and 1 Cl, Sr2 shares edges with 8 Sr, and corners with 9 Sr (Sr–Se/Cl–Sr 90 to 180°). That count leaves out Sb.", "The formation energy is relative to fcc Sr (ferromagnetic in r²SCAN+rVV10, unlike the real metal; the moments lower that metal by about 8 meV per Sr atom), rhombohedral Sb, trigonal Se and Cl₂ molecules.", "The SrCl₂ in the mixture lies 9 meV per atom below a measured form, which is in space group Fm-3m (COD 1541509).", "No moments survive from a start with parallel spins.", "The band gap is indirect, from the zone-boundary point k = (0, 0, 1) to Γ. The least direct gap lies at the zone-boundary point k = (0, 0, 1). Here k is in the reciprocal axes of the conventional cell."], "on_the_method": {"known_error": "On compounds with a large volume per atom in our tests, it missed measured formation enthalpies by 0.06 eV per atom and volumes by 1.7% on average. Its competing phases and elements may have used any of our builds. Put on one zero, their energies agreed within 0.13 meV per atom in nine of ten, but about one magnetic run in fifty ended in another state."}}, "run_times": {"relaxation_and_ground_state": ["The learned potential PET-MAD, first guess at the structure, which DFT may not use (8 atoms): 12 s on 4 vCPUs (Intel Xeon).", "r²SCAN+rVV10 single point, 3 runs (8 atoms): from 9 s (3×3×3 k-mesh) to 14 s (147 k-points) on 4 vCPUs (Intel Xeon), summing to 33 s.", "r²SCAN+rVV10 relaxation (8 atoms, 32 k-points, 5 steps): 18 s on 4 vCPUs (Intel Xeon).", "r²SCAN+rVV10 single point with band energies, 2 runs (8 atoms, 36 k-points): 9 s (bands at 6 k-points) and 21 s (bands at 40 k-points) on 4 vCPUs (Intel Xeon).", "r²SCAN+rVV10+SOC single point with band energies (8 atoms, 3×3×3 k-mesh, bands at 7 k-points): 24 s on 4 vCPUs (Intel Xeon).", "r²SCAN+rVV10+SOC single point with band energies (8 atoms, 3×3×3 k-mesh, with a search for the band edges over many further k-points): 8 s on 16 vCPUs (Intel Xeon).", "Together these used 9.9 vCPU-minutes."]}}